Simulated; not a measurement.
{"series": "on bare W(110): a precursor of Mo dissociates at its bond to Cl", "what_changes": "the rest of the precursor", "about": "These values are gathered from the members' own records, and the series may have further members that aren't given here. A pair of members is compared in the methods that have both. The methods disagree on it if two put it in opposite orders, each by more than any stated margin, and it's otherwise too close to tell if one is within that margin. Signs are counted likewise. A percentage is null where the mean size is within the margin. Agreement between methods doesn't show that they're right.", "quantities": [{"quantity": "the largest rise on the whole way from the reactants to the products, any desorption included, in eV", "methods_and_checks": ["Plane-wave PAW DFT on slabs in the DFT code, with no zero-point terms. A learned potential proposed the structures, r²SCAN+rVV10 converged them, and any other method is a single point on those. This sort of step missed our check against measurements. Against 10 barriers from the gas to the dissociation of H₂, CH₄ and NH₃ on elemental metals, derived from experiments, r²SCAN+rVV10 was off by 0.34 eV on average (55% of their mean size), and too low in 9. Of 24 differences over 0.3 eV between those cases, r²SCAN+rVV10 had the right sign in 24, and was off by 0.26 eV (35%) on average. Most of the references are for a rigid face, where ours relaxes. That of H₂ on Ru is on the way in from the gas, where ours is a later saddle. No precursor was checked. RPBE has no dispersion term, so can put a state that dispersion binds, as it does a large adsorbed molecule, far too high. The methods' agreement is therefore also counted without it."], "members": [{"member": "MoCl₅", "note": "No saddle was found.", "r²SCAN+rVV10": 0.0}, {"member": "MoOCl₄", "note": "No saddle was found. Its own record lists a doubt.", "r²SCAN+rVV10": 0.0}, {"member": "MoO₂Cl₂", "note": "No saddle was found. Its own record lists a doubt.", "r²SCAN+rVV10": 0.0}]}, {"quantity": "the reaction energy, in eV", "methods_and_checks": ["Plane-wave PAW DFT on slabs in the DFT code, with no zero-point terms. A learned potential proposed the structures, r²SCAN+rVV10 converged them, and any other method is a single point on those. This sort of step missed our check against measurements. Against 10 barriers from the gas to the dissociation of H₂, CH₄ and NH₃ on elemental metals, derived from experiments, r²SCAN+rVV10 was off by 0.34 eV on average (55% of their mean size), and too low in 9. Of 24 differences over 0.3 eV between those cases, r²SCAN+rVV10 had the right sign in 24, and was off by 0.26 eV (35%) on average. Most of the references are for a rigid face, where ours relaxes. That of H₂ on Ru is on the way in from the gas, where ours is a later saddle. No precursor was checked. RPBE has no dispersion term, so can put a state that dispersion binds, as it does a large adsorbed molecule, far too high. The methods' agreement is therefore also counted without it."], "members": [{"member": "MoCl₅", "r²SCAN+rVV10": -7.8, "rev-vdW-DF2": -7.11, "RPBE": -4.77}, {"member": "MoOCl₄", "note": "Its own record lists a doubt.", "r²SCAN+rVV10": -7.41, "rev-vdW-DF2": -6.62, "RPBE": -4.39}, {"member": "MoO₂Cl₂", "note": "Its own record lists a doubt.", "r²SCAN+rVV10": -5.66, "rev-vdW-DF2": -5.06, "RPBE": -3.38}], "agreement": {"margin": 0.03, "all methods but RPBE": {"on_each_member's_sign": {"agree": 3, "disagree": 0}, "on_each_pair's_order": {"agree": 3, "disagree": 0}}, "all methods": {"on_each_member's_sign": {"agree": 3, "disagree": 0}, "on_each_pair's_order": {"agree": 3, "disagree": 0}}, "rev-vdW-DF2 against r²SCAN+rVV10": {"on_each_member's_sign": {"agree": 3, "disagree": 0}, "on_each_pair's_order": {"agree": 3, "disagree": 0}, "mean_difference": 0.693, "mean_absolute_difference_as_percent_of_the_mean_size": 10.0, "mean_absolute_difference_in_changes_between_members_as_percent_of_their_mean_size": 8.9}, "RPBE against r²SCAN+rVV10": {"on_each_member's_sign": {"agree": 3, "disagree": 0}, "on_each_pair's_order": {"agree": 3, "disagree": 0}, "mean_difference": 2.78, "mean_absolute_difference_as_percent_of_the_mean_size": 39.9, "mean_absolute_difference_in_changes_between_members_as_percent_of_their_mean_size": 35.0}}}]}